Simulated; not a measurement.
{"property": "how strain changes a point defect's energies", "host": "C54 TiSi2", "formula": "TiSi2", "defect": "Ru on a site of Ti", "symbol": "Ru_Ti", "method": "Plane-wave PAW DFT, in a supercell of 96 sites with 4×4×4 k-points, Methfessel–Paxton smearing of 0.2 eV and the defect's own symmetry, at 0 K and without vibrations, dispersion or spin–orbit coupling. It started on that site and was rattled and relaxed, and no other site was searched. PBEsol relaxed the atoms to 0.005 eV/Å without strain, and to 0.01 at each strain of the series. r²SCAN and RPBE each moved the atoms again, without strain. Each method has its own lattice and elastic constants, and its cutoff's middle is 390 eV in PBEsol, 450 eV in r²SCAN and 390 eV in RPBE. Each relaxed cell was searched for lower electronic states of that symmetry. A strained one starts from the unstrained structure and magnetic order, so another form may come lower under strain. Dipoles come from the stress less the perfect supercell's, averaged over the defect's own symmetry.", "known_error": "On about 4×4×4 k-points the main method (PBEsol, or RPBE in Fe, Co and Ni) missed 63 measured volumes of solutes and vacancies in elemental metals by just over 25% of their mean size on average, with every clear sign right, which narrowly fails a mark that was set beforehand. It was worst in iron and for both vacancies that were checked, whose contractions came out about twice the measured ones. No compound was checked. The series' departures from straight lines depend on the k-mesh, and are unsure.", "definitions": "Strain and stress are positive in tension. The conventional cell's a lies along x and its b in the plane of x and y, and tensors are listed as xx, yy, zz, yz, xz and xy. The elastic dipole is minus the formation energy's slope in the strain, with the atoms' chemical potentials fixed. The relaxation volume is that energy's slope in the pressure, where 1 Å³ is 6.24 meV/GPa. It's the crystal's change of volume at a fixed number of sites. An atom's listed neighbours are only its nearest, and may leave out bonds that are over about a tenth longer. Under biaxial strain the crystal is a film on the named plane with a free face, and under uniaxial stress a bar along the named direction with free sides, both by linear elasticity.", "notes": ["In this host the slopes under biaxial strain or uniaxial stress may depend on the k-mesh. In three of eight repeats on a finer k-mesh in non-cubic metals, a single defect's slope under biaxial strain or uniaxial stress moved by 12 to 17%, while its volume held."], "host_crystal": {"space_group": "Fddd", "a_b_c_Å": {"PBEsol": [4.761, 8.179, 8.499], "r²SCAN": [4.779, 8.228, 8.52], "RPBE": [4.836, 8.321, 8.611]}, "volume_per_atom_Å3": {"PBEsol": 13.79, "r²SCAN": 13.96, "RPBE": 14.44}, "bulk_modulus_GPa": {"PBEsol": 151, "r²SCAN": 147, "RPBE": 133}, "elastic_constants_in_PBEsol_GPa": {"C11": 336, "C12": 31, "C13": 87, "C22": 338, "C23": 27, "C33": 428, "C44": 76, "C55": 111, "C66": 124}}, "structure_in_PBEsol": {"point_group_within_0.04_Å": "222", "in_words": "One Ru has 4 Si at 2.52 Å and 6 Si at 2.76 to 2.77 Å, and lies on a site of Ti, which in the perfect crystal has 10 neighbours at a mean 2.66 Å.", "nearest_atoms_Å": ["Ru 0.00 0.00 0.00", "Si -1.20 0.74 -2.10", "Si 1.20 0.74 2.10", "Si -1.20 -0.74 2.10", "Si 1.20 -0.74 -2.10", "Si -2.41 -1.36 -0.02", "Si -2.41 1.36 0.02", "Si 2.41 -1.36 0.02", "Si 2.41 1.36 -0.02", "Si 0.00 -2.76 0.00", "Si 0.00 2.76 0.00"]}, "Bader_charges_and_volumes_in_PBEsol": "Ru -0.73 e and 17.4 Å³; the perfect host's Si -0.54 e and 15.6 Å³; the perfect host's Ti +1.08 e and 10.2 Å³", "elastic_dipole_eV": {"PBEsol": [-6.1, -4.6, -5.0, 0.0, 0.0, 0.0], "r²SCAN": [-6.7, -4.3, -5.5, 0.0, 0.0, 0.0], "RPBE": [-5.8, -3.8, -5.0, 0.0, 0.0, 0.0]}, "relaxation_volume_Å3": {"PBEsol": -5.5, "r²SCAN": -5.9, "RPBE": -5.8}, "slopes_of_the_formation_energy": {"meV_per_%_of_biaxial_strain": {"(0 0 1)": {"PBEsol": 93, "r²SCAN": 95, "RPBE": 82}}, "meV_per_%_of_strain_under_uniaxial_stress": {"[1 0 0]": {"PBEsol": 48, "r²SCAN": 54, "RPBE": 46}}}, "agreement_of_the_methods": "Each of the defect's volumes and slopes has 3 methods. Of the 3 that aren't close to zero, they agree on every sign, and their range is a median 14% of the largest size.", "series_in_PBEsol": {"hydrostatic_pressure": {"volume_change_%": [-1.5, 0.0, 1.5], "pressure_GPa": [2.35, 0.0, -2.19], "defect": {"change_in_formation_energy_meV": [-79, 0, 78], "mean_distance_from_Ru_to_its_10_nearest_Si_Å": [2.655, 2.668, 2.681]}}, "biaxial_strain_on_(0 0 1)": {"strain_%": [-2.0, -1.0, 0.0, 1.0, 2.0], "stress_GPa": [-7.89, -3.73, 0.0, 3.33, 6.28], "volume_change_per_unit_strain": 1.73, "defect": {"change_in_formation_energy_meV": [-219, -102, 0, 84, 154], "mean_distance_from_Ru_to_its_10_nearest_Si_Å": [2.631, 2.649, 2.668, 2.687, 2.706]}}, "uniaxial_stress_along_[1 0 0]": {"strain_%": [-1.0, 0.0, 1.0], "stress_GPa": [-3.27, 0.0, 3.06], "volume_change_per_unit_strain": 0.73, "defect": {"change_in_formation_energy_meV": [-51, 0, 45], "mean_distance_from_Ru_to_its_10_nearest_Si_Å": [2.66, 2.668, 2.677]}}}, "run_times": ["PBEsol relaxation, in the DFT code (96 atoms): 19 s on 32 vCPUs (AMD EPYC).", "PBEsol relaxation and search for lower states of the perfect supercell, in the DFT code (96 atoms): 91 s on 32 vCPUs (AMD EPYC).", "PBEsol relaxation and search for lower states, in the DFT code (96 atoms): 275 s on 32 vCPUs (AMD EPYC).", "PBEsol relaxations and searches for lower states under strain of the perfect supercell, in the DFT code, 3 runs (96 atoms): 197 to 378 s each on 32 vCPUs (AMD EPYC).", "PBEsol relaxations and searches for lower states under strain, in the DFT code, 3 runs (96 atoms): 470 to 982 s each on 32 vCPUs (AMD EPYC).", "r²SCAN relaxation and search for lower states of the perfect supercell, in the DFT code (96 atoms): 160 s on 32 vCPUs (AMD EPYC).", "r²SCAN relaxation and search for lower states, in the DFT code (96 atoms): 416 s on 32 vCPUs (AMD EPYC).", "RPBE relaxation and search for lower states of the perfect supercell, in the DFT code (96 atoms): 89 s on 32 vCPUs (AMD EPYC).", "RPBE relaxation and search for lower states, in the DFT code (96 atoms): 271 s on 32 vCPUs (AMD EPYC)."]}